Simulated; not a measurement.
{"formula": "Zr3Ir5", "space_group": "Cmmm", "property": "Bader charges", "method": {"name": "r²SCAN, with Bader's analysis of the density", "program": "our DFT code", "known_error": "In our tests on over 100 crystals, our DFT code's and VASP's mean charges of an element differed by 0.01 e in the median, and by about 0.3 e at most, in perchlorates, where our DFT code's match a calculation with all the electrons."}, "notes": ["Sites are numbered by element in the order of the structure's list, and are given only where an element's atoms differ by 0.05 e or more.", "A Bader charge is not an oxidation state: in a salt it's usually smaller, and in an alloy it also counts how the atoms share the space.", "Our own script averages the atoms' charges, and gives any maximum of the density on a bond between two like atoms of a non-metal or metalloid to those atoms.", "Electrons between the atoms, as in an electride, count as an atom's unless the density has a maximum there.", "The values leave out spin–orbit coupling."], "values": {"mean_charges_e": {"Zr": 1.79, "Ir": -1.07}, "charges_of_unlike_sites_e": {"Zr1": 1.75, "Zr2": 1.81, "Ir1": -0.71, "Ir2": -1.11, "Ir3": -1.21}, "mean_basin_volumes_Å3": {"Zr": 11.7, "Ir": 19.6}}, "structure": {"cell": {"a": 7.512, "b": 8.376, "c": 4.238}, "sites": [["Zr", "2a", 0, 0, 0], ["Zr", "4j", 0, 0.2886, 0.5], ["Ir", "2b", 0.5, 0, 0], ["Ir", "4e", 0.25, 0.25, 0], ["Ir", "4h", 0.2242, 0, 0.5]], "relaxed_in": "r²SCAN", "starting_structure": "a calculated one from the Alexandria database"}, "ground_state": {"method": "r²SCAN", "program": "our DFT code", "energy_above_hull_meV_per_atom": 37, "magnetic_order": "none"}, "run_times": {"this_property": ["Our DFT code, r²SCAN single point with Bader charges (8 atoms, 686 k-points): 21 s on 4 vCPUs (AMD EPYC)."]}}